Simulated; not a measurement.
{"formula": "Ta4Rh5Ir4", "space_group": "I4/m", "property": "relaxed structure and formation energy", "method": {"name": "r²SCAN", "program": "dft", "known_error": "On alloys and other crystals with few anions or none in our tests, it missed measured formation enthalpies by 0.05 eV per atom and volumes by 1.5% on average. Its competing phases and elements may have used any of our builds. Put on one zero, their energies agreed within 0.13 meV per atom in nine of ten, but about one magnetic run in fifty ended in another state."}, "notes": ["A learned potential took the relaxation's first steps, and DFT finished it. No distortion of lower symmetry was looked for, except any that an order of spins or orbitals brings, so the crystal may be unstable against one.", "The values with spin–orbit coupling rest on a further run, with no atom moved. All the others leave it out.", "The hull is built from a list of measured and predicted phases of these elements, in the same method. Most of those were relaxed by a learned potential and then loosely by DFT, which in a few left the potential's cell as it was.", "In our tests the cohesive energies of 22 transition metals missed by 0.4 eV per atom on average, and a compound carries its elements' errors in proportion.", "The states at the Fermi level are averaged over about 0.1 eV.", "A label such as Rh1 counts that element's sites, in the structure's order.", "The formation energy is relative to bcc Ta, fcc Rh and fcc Ir.", "Our list of phases has no other structure of this formula, so none was compared."], "structure": {"cell": {"a": 9.973, "c": 3.932}, "sites": [["Ta", "8h", 0.1348, 0.2295, 0], ["Rh", "2a", 0, 0, 0], ["Rh", "8h", 0.3101, 0.4555, 0], ["Ir", "8h", 0.0898, 0.6181, 0]], "relaxed_in": "r²SCAN", "before_relaxation": {"source": "a calculated one from the Alexandria database", "space_group": "I4/m", "cell": {"a": 10.051, "c": 3.964}, "sites": [["Ta", "8h", 0.1351, 0.23, 0], ["Rh", "2a", 0, 0, 0], ["Rh", "8h", 0.3096, 0.4551, 0], ["Ir", "8h", 0.0892, 0.618, 0]]}}, "values": {"formation_energy_eV_per_atom": -0.589, "energy_above_hull_meV_per_atom": 93, "cohesive_energy_eV_per_atom": 7.32, "band_gap_eV": 0.0, "states_at_fermi_level_per_eV_per_atom": 0.65, "unenhanced_sommerfeld_coefficient_mJ_per_K2_per_mol_of_atoms": 1.54, "density_g_per_cm3": 17.04, "volume_Å3_per_atom": 15.04, "magnetic_order": "none", "formation_energy_with_spin_orbit_eV_per_atom": -0.597, "band_gap_with_spin_orbit_eV": 0.0, "states_at_fermi_level_with_spin_orbit_per_eV_per_atom": 0.63, "dimensions_of_bonding": 3, "is_polar": false, "nearest_neighbours_Å": {"Ta–Rh": 2.65, "Ta–Ir": 2.67}, "neighbours": {"Ta": "6 Rh at 2.65 to 2.85 Å, 4 Ir (2 at 2.67, 1 at 2.71 and 1 at 2.83 Å) and 2 Ta at 3.05 Å [cuboctahedron]", "Rh1": "4 Ta at 2.65 Å and 8 Rh at 2.77 Å [cuboctahedron]", "Rh2": "5 Ta (2 at 2.69, 2 at 2.75 and 1 at 2.85 Å), 3 Ir (1 at 2.73 and 2 at 2.78 Å) and 4 Rh (2 at 2.75 and 2 at 2.77 Å) [cuboctahedron]", "Ir": "4 Ta (2 at 2.67, 1 at 2.71 and 1 at 2.83 Å), 3 Rh (1 at 2.73 and 2 at 2.78 Å) and 5 Ir (4 at 2.87 and 1 at 2.96 Å) [cuboctahedron]"}, "lowest_mixture_of_other_formulas": [{"formula": "TaRh2", "space_group": "I4_1/amd", "share_of_atoms": 0.462, "formation_energy_eV_per_atom": -0.633, "structure_is_from": "our own calculations"}, {"formula": "TaRhIr2", "space_group": "P4/mmm", "share_of_atoms": 0.308, "formation_energy_eV_per_atom": -0.724, "structure_is_from": "Alexandria"}, {"formula": "TaIr2", "space_group": "I4_1/amd", "share_of_atoms": 0.231, "formation_energy_eV_per_atom": -0.723, "structure_is_from": "our own calculations"}], "energy_above_that_mixture_meV_per_atom": 93}, "notes_on_the_results": {"notes": ["No lower state came from starting with parallel or opposed spins."]}, "run_times": {"relaxation_and_ground_state": ["The learned potential PET-MAD, first guess at the structure, which DFT may not use (13 atoms): 13 s on 4 vCPUs (AMD EPYC).", "r²SCAN single point, 6 runs (13 atoms): from 16 s (160 k-points, light settings) to 29 s (160 k-points, spin-polarised, light settings) on 4 vCPUs (Intel Xeon), summing to 2.3 min.", "r²SCAN single point, 6 runs: from 6 s (13 atoms, 648 k-points) to 44 s (26 atoms, 96 k-points, spin-polarised, light settings) on 16 vCPUs, summing to 2.0 min.", "r²SCAN relaxation, 2 runs (13 atoms): 15 s (192 k-points, 7 steps) and 21 s (648 k-points, 4 steps) on 16 vCPUs (Intel Xeon).", "r²SCAN single point with band energies (13 atoms, 320 k-points, bands at 166 k-points): 23 s on 16 vCPUs (Intel Xeon).", "r²SCAN single point with density of states (13 atoms, 162 k-points, 1,296-point k-mesh for the density of states): 7 s on 16 vCPUs (AMD EPYC).", "r²SCAN+SOC single point with density of states (13 atoms, 162 k-points, 1,296-point k-mesh for the density of states): 87 s on 16 vCPUs (Intel Xeon).", "Together these used 84 vCPU-minutes."]}}